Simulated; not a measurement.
{"formula": "Hf4C2SbS", "space_group": "P-6m2", "property": "relaxed structure and formation energy", "method": {"name": "r²SCAN", "program": "dft", "known_error": "On compounds other than oxides and halides in our tests, it missed measured formation enthalpies by 0.06 eV per atom and volumes by 1.6% on average. Its competing phases and elements may have used any of our builds. Put on one zero, their energies agreed within 0.13 meV per atom in nine of ten, but about one magnetic run in fifty ended in another state."}, "notes": ["A learned potential took the relaxation's first steps, and DFT finished it. No distortion of lower symmetry was looked for, except any that an order of spins or orbitals brings, so the crystal may be unstable against one.", "The values with spin–orbit coupling rest on a further run, with no atom moved. All the others leave it out.", "The hull is built from a list of measured and predicted phases of these elements, in the same method. Most of those were relaxed by a learned potential and then loosely by DFT, which in a few left the potential's cell as it was.", "In our tests the cohesive energies of 22 transition metals missed by 0.4 eV per atom on average, and a compound carries its elements' errors in proportion.", "The states at the Fermi level are averaged over about 0.1 eV.", "A label such as Hf1 counts that element's sites, in the structure's order.", "Our list of phases has no other structure of this formula, so none was compared."], "values": {"formation_energy_eV_per_atom": -1.157, "energy_above_hull_meV_per_atom": 20, "cohesive_energy_eV_per_atom": 6.93, "band_gap_eV": 0.0, "states_at_fermi_level_per_eV_per_atom": 0.32, "unenhanced_sommerfeld_coefficient_mJ_per_K2_per_mol_of_atoms": 0.75, "density_g_per_cm3": 11.52, "volume_Å3_per_atom": 16.07, "magnetic_order": "none", "formation_energy_with_spin_orbit_eV_per_atom": -1.156, "band_gap_with_spin_orbit_eV": 0.0, "states_at_fermi_level_with_spin_orbit_per_eV_per_atom": 0.32, "dimensions_of_bonding": 3, "is_polar": false, "nearest_neighbours_Å": {"Hf–C": 2.29, "Hf–S": 2.66, "Hf–Sb": 2.97}, "neighbours": {"Hf1": "3 C at 2.29 Å, 3 S at 2.66 Å and 10 Hf (3 at 3.10, 6 at 3.40 and 1 at 3.61 Å) [HfC₃S₃ octahedron, angles 79 to 96°]", "Hf2": "3 C at 2.31 Å, 3 Sb at 2.97 Å and 9 Hf (3 at 3.10 and 6 at 3.40 Å)", "C": "6 Hf (3 at 2.29 and 3 at 2.31 Å)", "Sb": "6 Hf at 2.97 Å and 6 Sb at 3.40 Å [anticuboctahedron]", "S": "6 Hf at 2.66 Å"}, "lowest_mixture_of_other_formulas": [{"formula": "Hf3C2S", "space_group": "P6_3/mmc", "share_of_atoms": 0.75, "formation_energy_eV_per_atom": -1.362, "structure_is_from": "OQMD"}, {"formula": "HfSb", "space_group": "Cmcm", "share_of_atoms": 0.25, "formation_energy_eV_per_atom": -0.624, "structure_is_from": "the Materials Project"}], "energy_above_that_mixture_meV_per_atom": 20}, "structure": {"cell": {"a": 3.398, "c": 12.864}, "sites": [["Hf", "2g", 0, 0, 0.3598], ["Hf", "2h", "1/3", "2/3", 0.1735], ["C", "2i", "2/3", "1/3", 0.2676], ["Sb", "1a", 0, 0, 0], ["S", "1d", "1/3", "2/3", 0.5]], "relaxed_in": "r²SCAN", "before_relaxation": {"source": "a calculated one from the Open Quantum Materials Database", "space_group": "P-6m2", "cell": {"a": 3.391, "c": 12.992}, "sites": [["Hf", "2g", 0, 0, 0.3611], ["Hf", "2h", "1/3", "2/3", 0.1756], ["C", "2i", "2/3", "1/3", 0.2683], ["Sb", "1a", 0, 0, 0], ["S", "1d", "1/3", "2/3", 0.5]]}}, "notes_on_the_results": {"notes": ["Through its 3 C and 3 S, Hf1 shares a face with 1 Hf, edges with 9 Hf, and corners with 9 Hf (Hf–C/S–Hf 137 to 179°). Through its 3 C, Hf2 shares edges with 3 Hf, and corners with 9 Hf (Hf–C–Hf 95 to 179°). That count leaves out Sb.", "The formation energy is relative to hcp Hf, graphite, rhombohedral Sb and orthorhombic S₈.", "No lower state came from starting with parallel or opposed spins."]}, "run_times": {"relaxation_and_ground_state": ["The learned potential PET-MAD, first guess at the structure, which DFT may not use (8 atoms): 9 s on 4 vCPUs (AMD EPYC).", "r²SCAN single point, 9 runs (8 atoms): from 7 s (324 k-points, light settings) to 26 s (900 k-points) on 4 vCPUs (AMD EPYC), summing to 2.2 min.", "r²SCAN single point, 3 runs (16 atoms, spin-polarised, light settings): from 19 s (162 k-points) to 35 s (288 k-points) on 16 vCPUs (AMD EPYC), summing to 73 s.", "r²SCAN relaxation (8 atoms, 363 k-points, 6 steps): 21 s on 4 vCPUs (AMD EPYC).", "r²SCAN single point with band energies (8 atoms, 432 k-points, bands at 144 k-points): 37 s on 4 vCPUs (AMD EPYC).", "r²SCAN single point with density of states (8 atoms, 243 k-points, 1,944-point k-mesh for the density of states): 29 s on 4 vCPUs (AMD EPYC).", "r²SCAN+SOC single point with density of states (8 atoms, 243 k-points, 1,944-point k-mesh for the density of states): 27 s on 16 vCPUs (AMD EPYC).", "Together these used 42 vCPU-minutes."]}}